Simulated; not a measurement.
{"formula": "MgVO3", "space_group": "Pnma", "property": "magnetic ground state among collinear orders", "method": {"name": "r²SCAN+U (U = 1 eV on V)", "program": "dft", "known_error": "On oxides and halides with a U in our tests, it told rightly whether a magnet has a net moment or is an antiferromagnet in 158 of 184, missed measured ordered moments by 0.3 μB on average, and gave an order to 10 of 11 that really have none. Its competing phases and elements may have used any of our builds. Put on one zero, their energies agreed within 0.13 meV per atom in nine of ten, but about one magnetic run in fifty ended in another state."}, "notes": ["The moments are spins alone, and a site's is that within a sphere whose radius is about 0.4 of its atom's shortest bond.", "A label such as O2 counts that element's sites, in the structure's order.", "A U can give moments to a compound with one d electron that really has none, as it does the metal SrVO₃, and VO₂, whose ions really pair."], "caution": "Some of these results are doubtful; see the notes after them.", "structure": {"cell": {"a": 5.155, "b": 7.388, "c": 5.002}, "sites": [["Mg", "4c", 0.0567, 0.25, 0.4918], ["V", "4a", 0, 0, 0], ["O", "4c", 0.4417, 0.25, 0.6224], ["O", "8d", 0.1979, 0.5642, 0.6754]], "relaxed_in": "r²SCAN+U (U = 1 eV on V)", "starting_structure": "a calculated one from the Alexandria database"}, "values": {"magnetic_order": "antiferromagnetic", "kind_of_order_is_decided_in_this_method": true, "net_moment_μB_per_formula_unit": 0.0, "site_moments_μB": {"V": [0.78, -0.78], "O2": [0.04, -0.04]}, "list_of_orders": [{"order": "the ground state's order (spins opposed in none of the V–V pairs at 3.59 Å, all at 3.70 Å and none at 4.99 Å)", "energy_meV_per_magnetic_atom": -11.8}, {"order": "spins opposed in none of the V–V pairs at 3.59 Å, half at 3.70 Å and none at 4.99 Å", "energy_meV_per_magnetic_atom": -5.3}, {"order": "spins opposed in half of the V–V pairs at 3.59 Å, all at 3.70 Å and none at 4.99 Å", "energy_meV_per_magnetic_atom": -1.4}, {"order": "spins opposed in half of the V–V pairs at 3.59 Å, all at 3.70 Å and all at 4.99 Å", "energy_meV_per_magnetic_atom": -0.8}, {"order": "parallel spins", "energy_meV_per_magnetic_atom": 0}, {"order": "spins opposed in all of the V–V pairs at 3.59 Å, all at 3.70 Å and none at 4.99 Å", "energy_meV_per_magnetic_atom": 9.9}]}, "ground_state": {"method": "r²SCAN+U", "program": "dft", "energy_above_hull_meV_per_atom": 79}, "notes_on_the_results": {"notes": ["By their coarse meshes of k-points, the list's energies can be several meV off.", "The crystal lies 79 meV per atom above another structure of this formula, one from the Materials Project in space group Cmcm.", "Spins are parallel out to 3.59 Å, and opposed in all of the V–V pairs at 3.69 Å and in none at 5.00 Å. The spins form alternating (010) layers, 3.7 Å apart.", "This is the lowest state found from 18 collinear starts. The list's distances and energies, per V, are from rougher runs with fewer k-points, on the structure relaxed from parallel spins. With the two compared states relaxed and with the full k-points, this state lies 12.8 meV per V below parallel spins. The list leaves out further states, from +6.7 up.", "The electrons with a U may settle in several states, and this is the lowest that a search found in this cell."]}}